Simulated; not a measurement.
{"formula": "Rb2NaGaO3", "space_group": "C2/m", "property": "relaxed structure and formation energy", "method": {"name": "r²SCAN", "program": "dft", "known_error": "On oxides and halides in our tests, it missed measured formation enthalpies by 0.07 eV per atom and volumes by 1% on average. Its competing phases and elements may have used any of our builds. Put on one zero, their energies agreed within 0.13 meV per atom in nine of ten, but about one magnetic run in fifty ended in another state."}, "notes": ["A learned potential took the relaxation's first steps, and DFT finished it. No distortion of lower symmetry was looked for, except any that an order of spins or orbitals brings, so the crystal may be unstable against one.", "The hull is built from a list of measured and predicted phases of these elements, in the same method. Most of those were relaxed by a learned potential and then loosely by DFT, which in a few left the potential's cell as it was.", "A label such as Rb1 counts that element's sites, in the structure's order.", "The formation energy is relative to bcc Rb, bcc Na, α-Ga and O₂ molecules.", "Our list of phases has no other structure of this formula, so none was compared.", "The gap in r²SCAN is typically 20 to 30% too narrow, by our tests."], "structure": {"cell": {"a": 6.323, "b": 10.705, "c": 7.508, "beta": 106.47}, "sites": [["Rb", "4g", 0, 0.2107, 0], ["Rb", "4i", 0.1548, 0, 0.3501], ["Na", "4h", 0, 0.2608, 0.5], ["Ga", "4i", 0.3864, 0, 0.8147], ["O", "4i", 0.3083, 0, 0.0437], ["O", "8j", 0.2064, 0.3581, 0.3221]], "relaxed_in": "r²SCAN", "before_relaxation": {"source": "a calculated one, made by putting other elements into a structure from the Materials Project or the Crystallography Open Database and relaxing it with the learned potential PET-OMat", "space_group": "C2/m", "cell": {"a": 6.487, "b": 10.828, "c": 7.624, "beta": 107.16}, "sites": [["Rb", "4g", 0, 0.2127, 0], ["Rb", "4i", 0.1568, 0, 0.3506], ["Na", "4h", 0, 0.2604, 0.5], ["Ga", "4i", 0.3863, 0, 0.8138], ["O", "4i", 0.3089, 0, 0.0426], ["O", "8j", 0.2047, 0.3576, 0.3237]]}}, "values": {"formation_energy_eV_per_atom": -1.749, "energy_above_hull_meV_per_atom": 8, "cohesive_energy_eV_per_atom": 3.74, "band_gap_eV": 3.32, "gap_is_direct": true, "least_direct_gap_eV": 3.32, "density_g_per_cm3": 4.25, "volume_Å3_per_atom": 17.41, "magnetic_order": "none", "dimensions_of_bonding": 3, "is_polar": false, "nearest_neighbours_Å": {"Ga–O": 1.83, "Na–O": 2.33, "Rb–O": 2.74}, "neighbours": {"Rb1": "8 O (4 at 2.87 to 2.94 and 4 at 3.38 to 3.52 Å), 4 Rb (2 at 3.27 and 2 at 3.39 Å) and 2 Ga at 3.39 Å", "Rb2": "5 O (1 at 2.74, 2 at 2.81 and 2 at 3.17 Å) [1 more O at 3.52 Å]", "Na": "4 O (2 at 2.33 and 2 at 2.36 Å) [NaO₄ tetrahedron, angles 95 to 128°]", "Ga": "4 O (2 at 1.83 and 2 at 1.92 Å) [GaO₄ tetrahedron, angles 89 to 115°]", "O1": "2 Ga at 1.92 Å (91° apart) and 5 Rb (1 at 2.74, 2 at 2.94 and 2 at 3.38 Å)", "O2": "1 Ga at 1.83 Å, 2 Na at 2.33 and 2.36 Å and 4 Rb at 2.81 to 3.52 Å"}, "shortest_distances_of_other_pairs_Å": {"Ga–Ga": 2.75, "Na–Na": 3.17, "Rb–Na": 3.26, "Rb–Ga": 3.29, "Na–Ga": 3.69}, "lowest_mixture_of_other_formulas": [{"formula": "Rb3GaO3", "space_group": "C2/m", "share_of_atoms": 0.5, "formation_energy_eV_per_atom": -1.721, "structure_is_from": "the Materials Project"}, {"formula": "RbNa2GaO3", "space_group": "Cmcm", "share_of_atoms": 0.5, "formation_energy_eV_per_atom": -1.795, "structure_is_by_analogy": true}], "energy_above_that_mixture_meV_per_atom": 8}, "notes_on_the_results": {"notes": ["Through its 4 O, Na shares edges with 2 Na, and corners with 4 Ga. Through its 4 O, Ga shares an edge with 1 Ga, and corners with 4 Na. That count leaves out Rb.", "No moments survive from a start with parallel spins.", "The band gap is direct, at Γ."]}, "run_times": {"relaxation_and_ground_state": ["The learned potential PET-MAD, first guess at the structure, which DFT may not use (14 atoms): 13 s on 4 vCPUs (AMD EPYC).", "r²SCAN single point (14 atoms, 45 k-points, spin-polarised): 22 s on 4 vCPUs (Intel Xeon).", "r²SCAN single point (14 atoms, 180 k-points): 17 s on 16 vCPUs (Intel Xeon).", "r²SCAN relaxation (14 atoms, 45 k-points, 5 steps): 6 s on 16 vCPUs (Intel Xeon).", "r²SCAN single point with band energies (14 atoms, 45 k-points, bands at 108 k-points): 5 s on 16 vCPUs (AMD EPYC).", "r²SCAN single point with band energies (14 atoms, 45 k-points, bands at 5 k-points): 12 s on 4 vCPUs (Intel Xeon).", "Together these used 11 vCPU-minutes."]}}